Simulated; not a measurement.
{"formula": "Ca6Bi2AsP", "space_group": "P2_1/c", "property": "point defect", "of": {"defect": "Bi on P's site"}, "method": {"name": "HSE06 supercell at one k-point, with the atoms held where r²SCAN+rVV10 left them after a search in PBEsol, and corrected for its size", "program": "VASP 6.6.1, with our DFT code for the band gap and the permittivities, and pydefect 0.10.1 for the correction", "known_error": "This sort of defect wasn't checked systematically, but donors' levels deeper than 0.1 eV were 0.3 eV from measured ones on average, and anion vacancies' 0.5 eV; it binds localised holes less deeply than our study in r²SCAN, by up to 2 eV in the widest gaps."}, "notes": ["Charges from +2 to −2 were calculated, in a supercell of 60 atoms whose images lie 10.9 Å apart. There, at one mean-value k-point, away from Γ, VASP relaxed 16 defect structures with PBEsol, and then, with r²SCAN+rVV10, the best at each charge that the defect held. A relaxation stops, often at its first step in the second functional, once it is predicted to gain under 4 meV more in the first or 8 meV in the second, and that gain is counted. One that runs out of steps may have up to 50 meV left. The size correction (after Kumagai and Oba) uses a static permittivity of 17 to 25 by axis.", "An electron that might trap itself beside it wasn't sought. Only the nearest neighbours are listed, so longer bonds may be left out.", "The remaining notes are on the crystal's structure and ground state.", "Without spin–orbit coupling, the gap in r²SCAN+rVV10 of a compound of Pb, Bi or Po can be far wider than the real one, as it is in PbTe and Bi₂Te₃.", "With spin–orbit coupling a gap in r²SCAN+rVV10 is usually too narrow, so it needn't be nearer the real one than the gap without."], "caution": "Some of these results are doubtful; see the notes after them.", "structure": {"cell": {"a": 7.514, "b": 7.875, "c": 13.065, "beta": 125.12}, "sites": [["Ca", "4e", 0.1447, 0.0444, 0.2525], ["Ca", "4e", 0.2504, 0.6944, 0.054], ["Ca", "4e", 0.3635, 0.1993, 0.0547], ["Bi", "4e", 0.2678, 0.0653, 0.7499], ["As", "2a", 0, 0, 0], ["P", "2d", 0.5, 0, 0.5]], "relaxed_in": "r²SCAN+rVV10", "starting_structure": "a calculated one from the Alexandria database"}, "values": {"host_band_gap_eV": 1.37, "stable_charges": [2, 0], "further_charges_may_be_stable": true, "transition_levels": [{"charges": "+2/0", "above_valence_band_eV": 0.08, "below_conduction_band_eV": 1.29}]}, "ground_state": {"method": "r²SCAN+rVV10", "program": "our DFT code", "energy_above_hull_meV_per_atom": 6, "magnetic_order": "none"}, "notes_on_the_results": {"notes": ["VASP then ran HSE06 on four of the defect's structures and on the perfect cell, with the atoms held. Those are the states that were stable in r²SCAN or might become so, and the hybrid hasn't tested any other charge. The valence-band top is the perfect cell's highest level, moved by r²SCAN's step from its k-point to the true top, and the gap of 1.4 eV is HSE06's by our DFT code. These values leave out spin–orbit coupling, which narrows the ground state's gap by 0.28 eV.", "As the Fermi level rises through the gap, the defect's charge goes from +2 to 0. (+2/0) lies 0.08 eV above the valence-band top and 1.29 eV below the conduction-band bottom. It takes more than one electron at once, but there the charge +1 lies 0.00 eV higher, so near that a negative U isn't shown. No negative state was found to be stable in the gap.", "Counting from the valence-band top, the study from r²SCAN+rVV10's energies, in the same gap, has (+1/0) at 0.18 eV. That study's energy at a charge of +1 isn't plain r²SCAN's, whose self-interaction tends to spread a carrier. The trapped hole's energy is taken from its orbital, as calculated in the same structure without that carrier.", "At a charge of 0, it has 6 Ca at 3.02 Å, where P had 6 Ca at 2.79 to 2.83 Å. At a charge of +2, it has 6 Ca at 3.05 to 3.20 Å and 1 Bi at 3.19 Å, where P had 6 Ca at 2.79 to 2.83 Å, and lies 0.5 Å off the site, and 2 Ca atoms have moved 0.6 to 0.8 Å away from the defect's site.", "That near the valence-band top, and at so high a charge, (+2/0) may not lie in the gap at all, given the error of the correction for the cell's size."]}, "run_times": {"this_property": ["Our DFT code, r²SCAN single point (20 atoms, 18 k-points): 19 s on 4 vCPUs (AMD EPYC).", "Our DFT code, r²SCAN single point (20 atoms, 72 k-points): 20 s on 16 vCPUs (AMD EPYC).", "Our DFT code, r²SCAN single point with band energies (20 atoms, 18 k-points, bands at 53 k-points): 23 s on 16 vCPUs (AMD EPYC).", "Our DFT code, r²SCAN single point with band energies (20 atoms, 18 k-points, bands at 5 k-points): 26 s on 4 vCPUs (AMD EPYC).", "Our DFT code, HSE06 single point (20 atoms, 24 k-points): 3.4 min on 32 vCPUs (Intel Xeon).", "Our DFT code, r²SCAN single point with band energies (20 atoms, 36 k-points, bands at 4 k-points): 7 s on 16 vCPUs (AMD EPYC).", "Our DFT code, r²SCAN DFPT Γ-point phonons, permittivity and Born charges with their ground state (20 atoms, 36 k-points, further k-points of its own for the field's response): 4.8 min on 16 vCPUs (Intel Xeon).", "pydefect, finite-size charge corrections, 22 runs: 1 to 4 s each on 4 vCPUs, summing to 49 s.", "Its runs, timed or not, include those on the perfect crystal, and the semilocal search for the defect's structures."]}}